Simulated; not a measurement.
{"material": "amorphous In₀.₉Er₀.₁O₁.₅ on monolayer WS₂", "family": "amorphous insulators on monolayer channels", "design": {"channel": "WS2", "host": "In", "guest": "Er", "share": 0.1, "nitrogen": 0}, "what": "one periodic stack of partly crystallised In₀.₉Er₀.₁O₁.₅ and monolayer WS₂, with two interfaces", "formula": "Er5In45W12H8O79S24", "method": "A stack is periodic, with one perfect trigonal prismatic sheet of 12 formula units between the two faces of a film of the insulator. The film was melted and quenched alone by the learned potential PET-MAD, with every mass set to 25 u, and four hydrogens on each face, which extra anions balance (two H₂O in an oxide). Restraints kept it within 21 Å, the anions apart, and each hydrogen on an anion near its face. That potential, with D3's dispersion, laid the sheet on the film and set the stack's height. Then r²SCAN+rVV10 relaxed its atoms for up to about eight steps at Γ, and r²SCAN at one other k-point lined up the sheet and the film's middle by the potentials at their atoms. The insulator's edges are medians over 6 cells of the glass alone, which PET-MAD quenched and r²SCAN relaxed. They are from PBE0 with 1/ε∞ of exact exchange, in one snapshot of PET-MAD's zero-point and 300 K vibrations. The sheet is cut from the 2H crystal, as r²SCAN+rVV10 relaxes that. Its edges are the free sheet's in HSE06, each moved as spin–orbit coupling moves r²SCAN's. The code is our DFT code, but for the crystal, the spin–orbit shifts and the glass's ε∞, which are VASP's.", "check_against_measurements": {"summary": "This method failed its check, against 20 barriers for holes by photoemission on MoS₂ and WS₂ of one or more layers. A change of insulator was 1.31 eV off (root mean square), where 0.5 was allowed and predicting no change gives 1.28. The values were 1.0 eV off, and the worst, one each of TiO₂ and ZnO, 2.5 eV. Three changes of channel on silica were 0.95 eV off, against 0.57. Six conduction edges by internal photoemission were from 0.4 eV too low to 1.4 eV too high. These figures are from before hydrogen was tethered to the anions in the melt. The channel's gap, which the barrier for electrons subtracts, is unchecked, as are the density, the permittivity and the bonds.", "properties": {}}, "known_limit": "Where our DFT code holds a lanthanide's 4f shell in the core, it uses pslibrary's PAW files with an added f projector. That projector was set by agreement with VASP, so a repeat in VASP isn't wholly independent.", "caveats": ["The barriers rest on the dipoles of the film's faces, which the potential and the assumed amount of hydrogen set, and the standard errors leave that out. The potential feels no long-range field, and nothing keeps a film unpolarised. So a stack's barriers are for the film's middle, between faces whose own can differ by 2 eV. An insulator that is grown on a sheet may meet it quite differently, and its screening of the sheet's gap isn't included.", "A stack has a gap if r²SCAN gives it over 0.3 eV at its one k-point. The others are averaged in, and the mean is unsound if they are the majority.", "The learned potential treated Er as Y. DFT has Er with its 4f shell in the core, so the edges leave out any 4f levels.", "By our own rule, a cell is partly crystallised if its cations' strongest Bragg peak is over half a perfect crystal's. Glassy ones have 0.15 to 0.4 of it, and some lie between.", "The hybrid's gaps of these glasses can miss those of real films by about 2 eV either way. Silica's is 9.9 eV against a measured 8.9 (Afanas'ev and Stesmans, 2000).", "The quick quench leaves defects in some films, such as molecules of water, or silicon with under four anions."], "this_stack": {"electron_barrier_ev": -0.393, "hole_barrier_ev": 1.012, "r2scan_gap_at_one_k_point_ev": 2.125}, "mean_of_all_stacks": {"electron_barrier_ev": -0.679, "hole_barrier_ev": 1.299, "percent_with_a_gap": 100.0}, "partly_crystallised": true, "strongest_bragg_peak_of_the_cations": 0.508, "closest_pair_across_without_hydrogen": {"atoms": "S–O", "angstrom": 2.86}, "hydrogens_on_no_anion": 0, "oxygens_with_two_or_more_hydrogens": 0, "quench_ps": 15.6, "structure_from_learned_potential": {"lattice_angstrom": [[10.97, 0.0, 0.0], [-5.485, 9.5, 0.0], [0.0, 0.0, 25.471]], "sites_fractional": [["W", 0.138, 0.6542, 0.0533], ["S", 0.8071, 0.3233, 0.9925], ["S", 0.8066, 0.3224, 0.1152], ["W", 0.3066, 0.9898, 0.0538], ["S", 0.9698, 0.6538, 0.9939], ["S", 0.9732, 0.6558, 0.1157], ["W", 0.14, 0.1585, 0.055], ["S", 0.8071, 0.8227, 0.9928], ["S", 0.8053, 0.8229, 0.1157], ["W", 0.306, 0.4894, 0.0541], ["S", 0.974, 0.1564, 0.9928], ["S", 0.9719, 0.1564, 0.1158], ["W", 0.4729, 0.8236, 0.0526], ["S", 0.1399, 0.4887, 0.9921], ["S", 0.1399, 0.4902, 0.1153], ["W", 0.4726, 0.323, 0.0543], ["S", 0.1394, 0.9913, 0.9949], ["S", 0.1394, 0.9896, 0.115], ["W", 0.6401, 0.6564, 0.0541], ["S", 0.3058, 0.3227, 0.9929], ["S", 0.3071, 0.3248, 0.1161], ["W", 0.8064, 0.9897, 0.0538], ["S", 0.4733, 0.6556, 0.9923], ["S", 0.4732, 0.6588, 0.1145], ["W", 0.6399, 0.1569, 0.0533], ["S", 0.3048, 0.8227, 0.9917], ["S", 0.3043, 0.8209, 0.113], ["W", 0.8047, 0.4878, 0.0545], ["S", 0.4722, 0.1567, 0.9919], ["S", 0.4725, 0.155, 0.1152], ["W", 0.9714, 0.8218, 0.0547], ["S", 0.6393, 0.4892, 0.9927], ["S", 0.639, 0.49, 0.1158], ["W", 0.9731, 0.323, 0.0539], ["S", 0.6407, 0.9907, 0.9916], ["S", 0.6379, 0.9895, 0.114], ["O", 0.9538, 0.0375, 0.6973], ["O", 0.2457, 0.7843, 0.3634], ["In", 0.3657, 0.884, 0.7779], ["O", 0.673, 0.2242, 0.2229], ["O", 0.6967, 0.3282, 0.3412], ["O", 0.9814, 0.3148, 0.4236], ["O", 0.4426, 0.9562, 0.6412], ["Er", 0.2891, 0.0386, 0.8661], ["In", 0.9826, 0.7025, 0.8294], ["O", 0.8224, 0.083, 0.7965], ["In", 0.8993, 0.1582, 0.4916], ["O", 0.6005, 0.6413, 0.2311], ["O", 0.8661, 0.6783, 0.4486], ["O", 0.6387, 0.7605, 0.7426], ["In", 0.4834, 0.9176, 0.3602], ["O", 0.8523, 0.1012, 0.5707], ["In", 0.292, 0.37, 0.6191], ["In", 0.3988, 0.2691, 0.7451], ["O", 0.4971, 0.8585, 0.5486], ["O", 0.6757, 0.2845, 0.7662], ["O", 0.9177, 0.9554, 0.2616], ["In", 0.8641, 0.4161, 0.7281], ["O", 0.2667, 0.1727, 0.3659], ["O", 0.7031, 0.0537, 0.3583], ["In", 0.8353, 0.7604, 0.5164], ["O", 0.331, 0.4776, 0.4429], ["O", 0.7267, 0.3716, 0.4488], ["O", 0.3023, 0.5133, 0.5564], ["In", 0.161, 0.2819, 0.3963], ["In", 0.7679, 0.2384, 0.3997], ["In", 0.9779, 0.0404, 0.6154], ["In", 0.1372, 0.4285, 0.2697], ["O", 0.355, 0.0408, 0.5341], ["In", 0.4618, 0.4866, 0.5085], ["In", 0.8244, 0.4028, 0.2718], ["In", 0.4571, 0.6086, 0.3738], ["O", 0.7655, 0.606, 0.8342], ["O", 0.1547, 0.151, 0.7742], ["O", 0.7023, 0.8885, 0.6358], ["In", 0.4774, 0.2454, 0.3461], ["In", 0.6337, 0.0204, 0.598], ["In", 0.4285, 0.4382, 0.2572], ["In", 0.6585, 0.4057, 0.6135], ["O", 0.4648, 0.0905, 0.4161], ["O", 0.2, 0.1504, 0.5914], ["O", 0.3001, 0.3618, 0.7021], ["In", 0.3378, 0.7116, 0.5968], ["In", 0.1573, 0.4469, 0.4971], ["O", 0.4123, 0.623, 0.6518], ["In", 0.1182, 0.9585, 0.7376], ["O", 0.2966, 0.4568, 0.8146], ["O", 0.8675, 0.4504, 0.6475], ["In", 0.5519, 0.1261, 0.6959], ["O", 0.4161, 0.0386, 0.3165], ["O", 0.6631, 0.2318, 0.5726], ["O", 0.9582, 0.55, 0.3642], ["In", 0.2333, 0.1285, 0.5085], ["In", 0.1446, 0.515, 0.8138], ["O", 0.1171, 0.972, 0.4528], ["O", 0.3529, 0.0589, 0.7371], ["O", 0.0511, 0.5616, 0.2546], ["O", 0.5035, 0.4575, 0.5897], ["O", 0.9557, 0.3689, 0.5305], ["O", 0.0022, 0.532, 0.8555], ["In", 0.063, 0.712, 0.3061], ["In", 0.2494, 0.9697, 0.3954], ["O", 0.0214, 0.3801, 0.753], ["Er", 0.7553, 0.5423, 0.3783], ["O", 0.5153, 0.2817, 0.6713], ["O", 0.4926, 0.7593, 0.3161], ["O", 0.4753, 0.7754, 0.4208], ["O", 0.2985, 0.6766, 0.7687], ["In", 0.7548, 0.66, 0.7487], ["O", 0.069, 0.8863, 0.3398], ["Er", 0.4262, 0.5856, 0.7394], ["O", 0.9314, 0.8546, 0.7848], ["In", 0.4505, 0.0937, 0.2381], ["In", 0.626, 0.3991, 0.8301], ["O", 0.1198, 0.2312, 0.4837], ["In", 0.9026, 0.5158, 0.4926], ["O", 0.0877, 0.8336, 0.8973], ["In", 0.6058, 0.8675, 0.4819], ["O", 0.1189, 0.6066, 0.473], ["O", 0.9314, 0.6276, 0.7405], ["In", 0.1424, 0.5799, 0.3952], ["O", 0.4369, 0.297, 0.4863], ["O", 0.3237, 0.5452, 0.2281], ["In", 0.274, 0.9697, 0.6074], ["In", 0.6121, 0.679, 0.6177], ["O", 0.4174, 0.248, 0.8332], ["In", 0.6643, 0.1239, 0.8196], ["O", 0.9225, 0.2803, 0.2765], ["In", 0.129, 0.0766, 0.2943], ["O", 0.738, 0.6204, 0.6601], ["O", 0.7241, 0.2959, 0.8732], ["O", 0.5701, 0.9879, 0.7499], ["O", 0.0727, 0.2953, 0.637], ["Er", 0.9259, 0.9031, 0.4031], ["In", 0.8942, 0.2992, 0.6075], ["In", 0.7373, 0.9665, 0.7154], ["O", 0.4843, 0.2888, 0.261], ["O", 0.1125, 0.9048, 0.6625], ["O", 0.9519, 0.8594, 0.5797], ["In", 0.0808, 0.2505, 0.7181], ["O", 0.5505, 0.477, 0.7633], ["O", 0.9948, 0.1016, 0.357], ["O", 0.8211, 0.5704, 0.5572], ["O", 0.2221, 0.4752, 0.3502], ["In", 0.9688, 0.0387, 0.821], ["O", 0.1803, 0.8747, 0.8031], ["O", 0.6198, 0.6926, 0.5263], ["O", 0.7439, 0.7403, 0.3604], ["O", 0.833, 0.6002, 0.2865], ["O", 0.0941, 0.0785, 0.8857], ["In", 0.7699, 0.7479, 0.2786], ["O", 0.2174, 0.9932, 0.2365], ["In", 0.5514, 0.1842, 0.4949], ["Er", 0.9618, 0.6909, 0.6311], ["O", 0.2078, 0.2803, 0.2663], ["O", 0.8244, 0.9342, 0.4737], ["O", 0.404, 0.8851, 0.2164], ["O", 0.461, 0.9968, 0.8494], ["In", 0.4873, 0.7526, 0.236], ["O", 0.7526, 0.1552, 0.6705], ["O", 0.6881, 0.0954, 0.472], ["O", 0.6827, 0.9599, 0.2339], ["O", 0.5172, 0.4666, 0.3451], ["In", 0.8357, 0.073, 0.2984], ["O", 0.1681, 0.7359, 0.598], ["H", 0.3026, 0.8325, 0.2158], ["H", 0.7144, 0.1655, 0.2169], ["H", 0.1756, 0.9927, 0.203], ["H", 0.749, 0.9565, 0.2098], ["H", 0.2888, 0.3735, 0.8307], ["H", 0.0727, 0.7688, 0.9253], ["H", 0.8249, 0.3673, 0.8708], ["H", 0.047, 0.9966, 0.9084]]}, "structure_after_r2scan": {"lattice_angstrom": [[10.97, 0.0, 0.0], [-5.485, 9.5, 0.0], [0.0, 0.0, 25.471]], "sites_fractional": [["W", 0.0985, 0.6569, 0.055], ["S", 0.7678, 0.3263, 0.9938], ["S", 0.7675, 0.3263, 0.1166], ["W", 0.2665, 0.9911, 0.0557], ["S", 0.9317, 0.6582, 0.9938], ["S", 0.933, 0.6572, 0.1176], ["W", 0.1004, 0.1599, 0.0569], ["S", 0.767, 0.825, 0.9942], ["S", 0.766, 0.825, 0.1175], ["W", 0.2671, 0.4922, 0.0562], ["S", 0.9347, 0.1589, 0.9942], ["S", 0.9325, 0.1591, 0.118], ["W", 0.4342, 0.8258, 0.0552], ["S", 0.1008, 0.4911, 0.9938], ["S", 0.1, 0.4921, 0.1175], ["W", 0.4329, 0.3252, 0.056], ["S", 0.0989, 0.9922, 0.9962], ["S", 0.0997, 0.9913, 0.1177], ["W", 0.6001, 0.6584, 0.0558], ["S", 0.2662, 0.3251, 0.9946], ["S", 0.2678, 0.3266, 0.1183], ["W", 0.7671, 0.9924, 0.0556], ["S", 0.4334, 0.658, 0.994], ["S", 0.4349, 0.6609, 0.1172], ["W", 0.601, 0.1592, 0.0551], ["S", 0.2675, 0.8248, 0.9941], ["S", 0.2643, 0.8226, 0.1159], ["W", 0.7663, 0.4918, 0.0555], ["S", 0.4325, 0.1584, 0.9937], ["S", 0.4341, 0.1573, 0.1173], ["W", 0.9323, 0.8239, 0.0563], ["S", 0.5989, 0.4912, 0.994], ["S", 0.5998, 0.4917, 0.1176], ["W", 0.9338, 0.3257, 0.0556], ["S", 0.6013, 0.9925, 0.9934], ["S", 0.6003, 0.9929, 0.1165], ["O", 0.971, 0.0407, 0.6968], ["O", 0.2508, 0.7802, 0.3639], ["In", 0.3802, 0.8813, 0.7758], ["O", 0.6739, 0.2171, 0.2245], ["O", 0.7011, 0.3257, 0.3415], ["O", 0.9884, 0.3136, 0.4222], ["O", 0.455, 0.958, 0.6414], ["Er", 0.2973, 0.0464, 0.8517], ["In", 0.9959, 0.7039, 0.83], ["O", 0.8339, 0.0823, 0.7961], ["In", 0.9097, 0.1587, 0.4902], ["O", 0.6013, 0.6338, 0.2318], ["O", 0.8743, 0.6759, 0.4466], ["O", 0.6527, 0.7628, 0.7403], ["In", 0.4875, 0.9123, 0.3602], ["O", 0.8662, 0.1044, 0.5697], ["In", 0.305, 0.3696, 0.6186], ["In", 0.4162, 0.2762, 0.7439], ["O", 0.5116, 0.8575, 0.5497], ["O", 0.6879, 0.2863, 0.7646], ["O", 0.9193, 0.9469, 0.263], ["In", 0.8775, 0.4168, 0.7267], ["O", 0.2713, 0.1672, 0.3661], ["O", 0.706, 0.0511, 0.3576], ["In", 0.8504, 0.7624, 0.5146], ["O", 0.3446, 0.4787, 0.443], ["O", 0.7338, 0.3715, 0.4483], ["O", 0.3145, 0.5135, 0.5566], ["In", 0.1668, 0.2771, 0.3955], ["In", 0.7733, 0.2356, 0.3994], ["In", 0.9858, 0.0379, 0.6146], ["In", 0.1391, 0.4224, 0.2704], ["O", 0.3612, 0.0357, 0.5324], ["In", 0.475, 0.4881, 0.5086], ["In", 0.8278, 0.3986, 0.2724], ["In", 0.4705, 0.6078, 0.3746], ["O", 0.78, 0.611, 0.8355], ["O", 0.1709, 0.149, 0.7746], ["O", 0.7233, 0.8937, 0.6348], ["In", 0.4821, 0.2402, 0.3459], ["In", 0.6476, 0.0227, 0.5979], ["In", 0.4291, 0.4316, 0.2589], ["In", 0.6723, 0.4076, 0.6128], ["O", 0.4705, 0.0886, 0.4163], ["O", 0.2092, 0.1509, 0.5911], ["O", 0.315, 0.3658, 0.7014], ["In", 0.3504, 0.7103, 0.5971], ["In", 0.1709, 0.4487, 0.4967], ["O", 0.43, 0.6271, 0.6519], ["In", 0.1286, 0.957, 0.7354], ["O", 0.3135, 0.4612, 0.8119], ["O", 0.8828, 0.4544, 0.6462], ["In", 0.5642, 0.1281, 0.6959], ["O", 0.4205, 0.0328, 0.3164], ["O", 0.6733, 0.2321, 0.5719], ["O", 0.9627, 0.5446, 0.3645], ["In", 0.24, 0.1262, 0.5084], ["In", 0.1606, 0.5183, 0.8121], ["O", 0.1192, 0.9674, 0.4536], ["O", 0.3665, 0.0636, 0.7406], ["O", 0.0548, 0.5578, 0.2551], ["O", 0.5177, 0.4603, 0.5899], ["O", 0.968, 0.3697, 0.5294], ["O", 0.0259, 0.5405, 0.857], ["In", 0.0667, 0.7082, 0.3067], ["In", 0.2534, 0.9647, 0.3967], ["O", 0.0319, 0.3783, 0.7538], ["Er", 0.7622, 0.5379, 0.3785], ["O", 0.5256, 0.2811, 0.6697], ["O", 0.4967, 0.7535, 0.316], ["O", 0.4858, 0.7749, 0.4208], ["O", 0.3141, 0.6755, 0.7654], ["In", 0.7708, 0.6645, 0.7482], ["O", 0.072, 0.8806, 0.3414], ["Er", 0.4422, 0.5881, 0.7377], ["O", 0.9452, 0.8582, 0.7849], ["In", 0.4502, 0.0851, 0.2381], ["In", 0.6439, 0.4044, 0.8287], ["O", 0.13, 0.2318, 0.4827], ["In", 0.9133, 0.5142, 0.491], ["O", 0.1132, 0.8485, 0.8959], ["In", 0.6169, 0.8673, 0.4818], ["O", 0.1304, 0.6067, 0.4721], ["O", 0.9427, 0.6255, 0.7425], ["In", 0.1483, 0.5742, 0.3943], ["O", 0.4452, 0.2953, 0.4886], ["O", 0.3247, 0.5377, 0.2283], ["In", 0.2855, 0.9667, 0.606], ["In", 0.6289, 0.6825, 0.6174], ["O", 0.4342, 0.2616, 0.8316], ["In", 0.6764, 0.126, 0.8183], ["O", 0.9248, 0.2748, 0.2767], ["In", 0.1319, 0.0695, 0.2951], ["O", 0.7564, 0.6244, 0.659], ["O", 0.7412, 0.299, 0.8712], ["O", 0.585, 0.99, 0.7488], ["O", 0.0877, 0.3021, 0.6375], ["Er", 0.93, 0.8974, 0.4026], ["In", 0.9093, 0.3021, 0.6067], ["In", 0.7534, 0.97, 0.7152], ["O", 0.481, 0.2792, 0.2607], ["O", 0.1241, 0.8993, 0.6611], ["O", 0.9664, 0.8597, 0.5785], ["In", 0.0973, 0.254, 0.7182], ["O", 0.5681, 0.4835, 0.7614], ["O", 0.9969, 0.0943, 0.3582], ["O", 0.8361, 0.5724, 0.5561], ["O", 0.2298, 0.4701, 0.3499], ["In", 0.9828, 0.0423, 0.8209], ["O", 0.1893, 0.8645, 0.7979], ["O", 0.6346, 0.6936, 0.5253], ["O", 0.7438, 0.733, 0.3628], ["O", 0.836, 0.596, 0.2883], ["O", 0.1192, 0.0924, 0.8829], ["In", 0.7683, 0.7402, 0.2805], ["O", 0.2161, 0.9807, 0.2374], ["In", 0.5594, 0.1826, 0.4947], ["Er", 0.9747, 0.6907, 0.6278], ["O", 0.2082, 0.2727, 0.2674], ["O", 0.8356, 0.9349, 0.4725], ["O", 0.4044, 0.8771, 0.2149], ["O", 0.4696, 0.0029, 0.8465], ["In", 0.4889, 0.7461, 0.2359], ["O", 0.7662, 0.1583, 0.6697], ["O", 0.6969, 0.095, 0.4724], ["O", 0.6846, 0.9546, 0.2334], ["O", 0.5247, 0.4618, 0.3449], ["In", 0.8397, 0.0675, 0.2987], ["O", 0.1803, 0.7339, 0.5966], ["H", 0.3026, 0.8244, 0.2157], ["H", 0.7158, 0.1581, 0.2196], ["H", 0.1698, 0.9779, 0.2046], ["H", 0.7518, 0.9499, 0.21], ["H", 0.314, 0.3846, 0.8306], ["H", 0.1335, 0.7884, 0.9171], ["H", 0.8421, 0.3698, 0.8699], ["H", 0.0792, 0.02, 0.9097]]}, "definitions": "The barrier for holes is the channel's valence edge less the insulator's, and that for electrons is the insulator's conduction edge less the channel's. By our own rule, the glass's valence edge passes over one filled level for every 20 anions, which in oxides usually puts it 0.2 to 0.7 eV under the highest, and with nitrogen can put it further. Its conduction edge passes over up to as many empty levels that are spread over fewer than ten atoms.", "run_times": ["r²SCAN and HSE06 on the channel in our DFT code, 2 runs (3 to 12 atoms): 22 to 28 s each on 16 vCPUs (AMD EPYC, Intel Xeon).", "melt, quench and vibrations of the glass with PET-MAD, 6 runs (115 atoms): 1,859 to 2,438 s each on 4 vCPUs (AMD EPYC).", "r²SCAN relaxation of the glass in our DFT code, 6 runs (115 atoms): 182 to 419 s each on 16 vCPUs (AMD EPYC).", "levels of the glass in our DFT code, once with HSE06 and twice with dielectric-dependent PBE0, 6 runs (115 atoms): 327 to 996 s each on 16 vCPUs (AMD EPYC, Intel Xeon).", "melt and quench of the film with PET-MAD, 16 runs (137 atoms): 881 to 2,602 s each on 4 vCPUs (AMD EPYC, Intel Xeon).", "relaxation of the sheet on the film with PET-MAD and D3, 16 runs (173 atoms): 223 to 581 s each on 4 vCPUs (AMD EPYC, Intel Xeon).", "r²SCAN+rVV10 relaxation of the stack in our DFT code, 16 runs (173 atoms): 62 to 186 s each on 16 vCPUs (AMD EPYC, Intel Xeon)."]}